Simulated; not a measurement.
{"formula": "NbAsO4", "space_group": "P-1", "property": "relaxed structure and formation energy", "method": {"name": "r²SCAN+rVV10", "program": "dft", "known_error": "On layered crystals in our tests, it missed measured formation enthalpies by 0.08 eV per atom and volumes by 1.9% on average. Its competing phases and elements may have used any of our builds. Put on one zero, their energies agreed within 0.13 meV per atom in nine of ten, but about one magnetic run in fifty ended in another state."}, "notes": ["DFT took every step of the relaxation. No distortion of lower symmetry was looked for, except any that an order of spins or orbitals brings, so the crystal may be unstable against one.", "The hull is built from a list of measured and predicted phases of these elements, in the same method. Most of those were relaxed by a learned potential and then loosely by DFT, which in a few left the potential's cell as it was.", "In our tests the cohesive energies of 22 transition metals missed by 0.4 eV per atom on average, and a compound carries its elements' errors in proportion.", "A label such as O1 counts that element's sites, in the structure's order.", "The formation energy is relative to bcc Nb, grey As and O₂ molecules.", "The gap in r²SCAN+rVV10 is typically 20 to 30% too narrow, by our tests."], "caution": "Some of these results are doubtful; see the notes after them.", "structure": {"cell": {"a": 5.117, "b": 5.119, "c": 6.746, "alpha": 103.34, "beta": 101.06, "gamma": 102.23}, "sites": [["Nb", "2i", 0.1592, 0.2948, 0.435], ["As", "2i", 0.4726, 0.7996, 0.1759], ["O", "2i", 0.0974, 0.5318, 0.6898], ["O", "2i", 0.2003, 0.0206, 0.6316], ["O", "2i", 0.2737, 0.0304, 0.2296], ["O", "2i", 0.43, 0.6036, 0.3658]], "relaxed_in": "r²SCAN+rVV10", "before_relaxation": {"source": "a calculated one from the Alexandria database", "space_group": "P-1", "cell": {"a": 5.203, "b": 5.209, "c": 7.247, "alpha": 103.12, "beta": 100.15, "gamma": 102.12}, "sites": [["Nb", "2i", 0.1605, 0.2957, 0.4388], ["As", "2i", 0.48, 0.804, 0.196], ["O", "2i", 0.0944, 0.5331, 0.6792], ["O", "2i", 0.1948, 0.0227, 0.6248], ["O", "2i", 0.282, 0.0371, 0.2443], ["O", "2i", 0.4338, 0.6059, 0.3749]]}}, "values": {"formation_energy_eV_per_atom": -2.212, "energy_above_hull_meV_per_atom": 40, "cohesive_energy_eV_per_atom": 5.75, "band_gap_eV": 2.96, "gap_is_direct": false, "least_direct_gap_eV": 3.18, "density_g_per_cm3": 4.74, "volume_Å3_per_atom": 13.55, "magnetic_order": "none", "dimensions_of_bonding": 2, "is_polar": false, "nearest_neighbours_Å": {"As–O": 1.74, "Nb–O": 1.91}, "neighbours": {"Nb": "7 O at 1.91 to 2.16 Å", "As": "3 O (1 at 1.74 and 2 at 1.82 Å) [distorted AsO₃ trigonal pyramid]", "O1": "2 Nb at 1.91 and 1.98 Å (101° apart)", "O2": "1 As at 1.82 Å and 2 Nb at 2.07 and 2.16 Å", "O3": "1 As at 1.74 Å and 1 Nb at 1.97 Å (As–O–Nb 150°)", "O4": "1 As at 1.82 Å and 2 Nb at 2.07 and 2.15 Å"}, "shortest_distances_of_other_pairs_Å": {"Nb–Nb": 3.0}, "lowest_mixture_of_other_formulas": [{"formula": "Nb2O5", "space_group": "C2/c", "share_of_atoms": 0.583, "formation_energy_eV_per_atom": -2.932, "structure_is_from": "the Materials Project"}, {"formula": "As2O3", "space_group": "P2_1/c", "share_of_atoms": 0.417, "formation_energy_eV_per_atom": -1.299, "structure_is_from": "the Materials Project"}], "energy_above_that_mixture_meV_per_atom": 40}, "notes_on_the_results": {"notes": ["Through its 7 O, Nb shares edges with 3 Nb and 1 As, and corners with 3 As. Through its 3 O, As shares an edge with 1 Nb, and corners with 3 Nb.", "The strongest bonds, judged by their lengths, form layers, and the shortest contact between those is As–O at 3.27 Å.", "Started from a learned potential's guess instead, DFT relaxes the crystal into another form, which isn't clearly lower.", "Another structure of this formula, one built by analogy with a form of BiNbO₄, in space group P-1 too but with its atoms arranged differently, lies 18 meV per atom below the crystal. That structure has a formation energy of −2.230 eV per atom and 13.4 Å³ per atom, and is listed with 24 atoms in its primitive cell. On its own mesh of k-points, that structure's gap is 2.6 eV in r²SCAN+rVV10.", "No moments survive from a start with parallel spins.", "The band gap is indirect, from a point near k = (−0.28, 0.02, 0.23) to a point near k = (−0.44, 0.51, 0.35). The least direct gap lies at a point near k = (0.23, 0.06, −0.32). Here k is in the reciprocal axes of the conventional cell."]}, "run_times": {"relaxation_and_ground_state": ["The learned potential PET-MAD, first guess at the structure, which DFT may not use (12 atoms): 19 s on 4 vCPUs (AMD EPYC).", "r²SCAN+rVV10 single point, 2 runs (12 atoms, spin-polarised): 6 s (64 k-points) and 7 s (60 k-points) on 16 vCPUs (AMD EPYC).", "r²SCAN+rVV10 relaxation, 7 runs (12 atoms): from 4 s (60 k-points, 2 steps) to 18 s (72 k-points, 6 steps) on 16 vCPUs, summing to 67 s.", "r²SCAN+rVV10 single point with band energies, 3 runs (12 atoms, 72 k-points): from 5 s (bands at 45 k-points) to 11 s (bands at 82 k-points) on 16 vCPUs, summing to 24 s.", "Together these used 29 vCPU-minutes."]}}